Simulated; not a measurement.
{"formula": "MgIr2In2", "space_group": "Immm", "property": "plasma frequency and Fermi velocity", "method": {"name": "r²SCAN", "program": "The DFT code and BoltzTraP2 26.3.1", "known_error": "In our tests on 28 metals, its plasma frequencies missed the measured ones by 13% in the median and were mostly too high, most of all in the magnets Fe and FeSn, at 1.7 and 2.6 times the measured."}, "notes": ["BoltzTraP2 interpolated the bands from 356 irreducible k-points. The sums over the Fermi surface are at 300 K, without spin–orbit coupling. The plasma frequency is Drude's, unscreened. All electrons are taken to have one mean free path λ, which isn't calculated. Correlations that make electrons heavier are left out."], "values": {"plasma_frequency_eV": 5.15, "rms_fermi_velocity_1e5_m_per_s": 7.64, "resistivity_times_mean_free_path_1e-16_ohm_m2": 14.7, "lowest_plasma_frequency_eV": 3.85, "highest_plasma_frequency_eV": 5.77, "resistivity_times_mean_free_path_along_best_axis_1e-16_ohm_m2": 12.3, "resistivity_times_mean_free_path_along_worst_axis_1e-16_ohm_m2": 22.7}, "structure": {"cell": {"a": 4.196, "b": 5.787, "c": 7.469}, "sites": [["Mg", "2a", 0, 0, 0], ["Ir", "4h", 0, 0.224, 0.5], ["In", "4j", 0.5, 0, 0.2987]], "relaxed_in": "r²SCAN", "starting_structure": "a calculated one from the Alexandria database"}, "ground_state": {"method": "r²SCAN", "program": "dft", "energy_above_hull_meV_per_atom": 27, "magnetic_order": "none"}, "notes_on_the_results": {"notes": ["The plasma frequency is 5.77 eV along a, 5.61 along c and 3.85 along b, with a root mean square of 5.15. On their own k-mesh, these sums have 0.32 states per eV and atom at the Fermi level.", "The resistivity times λ is 12.3 × 10⁻¹⁶ Ω m² along a, 12.8 along c and 22.7 along b, with a harmonic mean of 14.7."]}, "run_times": {"this_property": ["r²SCAN single point with band energies, 3 runs (5 atoms, 576 k-points): from 18 s (bands at 136 k-points) to 26 s (bands at 320 k-points) on 4 vCPUs (AMD EPYC), summing to 66 s.", "BoltzTraP2, band interpolation and Boltzmann transport, 2 runs (5 atoms, 4 bands): 10 s (356 irreducible k-points) and 11 s (136 irreducible k-points) on 4 vCPUs (AMD EPYC).", "Together these used 5.8 vCPU-minutes."]}}